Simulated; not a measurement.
{"formula": "Pb4Zn2Si3O11(SO4)", "space_group": "P2_1", "property": "effective masses", "method": {"name": "r²SCAN without spin–orbit coupling or phonons, as the bare bands' conductivity masses, averaged over each edge's carriers at 300 K", "program": "The DFT code and BoltzTraP2 26.3.1", "known_error": "Without spin–orbit coupling, masses in compounds of Tl, Pb, Bi, Po or At can be far off, and in our tests on two lead chalcogenides were about four times the measured ones or more."}, "notes": ["A carrier's mass is the harmonic mean over directions.", "The distance to the next band is the least at one k-point, among the states within 0.1 eV of the edge.", "Spin–orbit coupling on its heavy atoms can change the masses markedly.", "Coordinates of k are in the reciprocal axes of the conventional cell.", "The remaining notes are on the crystal's structure and ground state.", "The gap in r²SCAN is typically 20 to 30% too narrow, by our tests.", "With spin–orbit coupling a gap in r²SCAN is usually too narrow, so it needn't be nearer the real one than the gap without."], "caution": "The crystal's structure or ground state is in some doubt; see the notes after the results.", "values": {"electron_mass_mₑ": 1.5, "electron_masses_by_direction_mₑ": {"along b": 0.85, "at 2° from the normal to the bc plane": 1.6, "at 2° from c": 5.2}, "electron_density_of_states_mass_mₑ": 2.1, "effective_density_of_conduction_states_at_300_K_per_cm3": 7.6e+19, "conduction_bottom_at": "near k = (0.11, 0, 0.23)", "distance_to_the_next_conduction_band_eV": 0.14, "hole_mass_mₑ": 2.2, "hole_masses_by_direction_mₑ": {"at 20° from [101]": 1.7, "at 13° from [10−1]": 1.9, "along b": 4.7}, "hole_density_of_states_mass_mₑ": 2.1, "effective_density_of_valence_states_at_300_K_per_cm3": 7.8e+19, "valence_top_at": "Γ", "distance_to_the_next_valence_band_eV": 0.16}, "structure": {"cell": {"a": 11.342, "b": 5.259, "c": 12.631, "beta": 108.06}, "sites": [["Pb", "2a", 0.0434, 0, 0.386], ["Pb", "2a", 0.2335, 0.3416, 0.9378], ["Pb", "2a", 0.3161, 0.47, 0.6285], ["Pb", "2a", 0.3483, 0.4561, 0.2832], ["Zn", "2a", 0.1398, 0.9343, 0.1127], ["Zn", "2a", 0.4199, 0.9618, 0.8534], ["Si", "2a", 0.0148, 0.4361, 0.1551], ["Si", "2a", 0.1386, 0.0122, 0.6837], ["Si", "2a", 0.4232, 0.9726, 0.1244], ["S", "2a", 0.3525, 0.9422, 0.468], ["O", "2a", 0.0216, 0.0449, 0.7355], ["O", "2a", 0.0288, 0.1318, 0.1688], ["O", "2a", 0.097, 0.1861, 0.5718], ["O", "2a", 0.1008, 0.0239, 0.9527], ["O", "2a", 0.1426, 0.5759, 0.1531], ["O", "2a", 0.1552, 0.7158, 0.6605], ["O", "2a", 0.2608, 0.1399, 0.7734], ["O", "2a", 0.2631, 0.7261, 0.4299], ["O", "2a", 0.283, 0.1829, 0.4304], ["O", "2a", 0.3072, 0.0866, 0.1616], ["O", "2a", 0.3872, 0.0405, 0.9919], ["O", "2a", 0.3962, 0.9358, 0.5921], ["O", "2a", 0.4383, 0.6691, 0.1495], ["O", "2a", 0.4487, 0.6234, 0.8102], ["O", "2a", 0.4542, 0.9185, 0.4203]], "relaxed_in": "r²SCAN", "starting_structure": "a measured one from the Crystallography Open Database"}, "ground_state": {"method": "r²SCAN", "program": "dft", "energy_above_hull_meV_per_atom": 0, "magnetic_order": "none"}, "notes_on_the_results": {"notes": ["The remaining notes are on the crystal's structure and ground state.", "The ground state's band edges weren't searched for again with spin–orbit coupling, so its gap with that may be too wide."]}, "run_times": {"this_property": ["r²SCAN single point with band energies, 6 runs (50 atoms, 16 k-points): from 13 s (bands at 1 k-point) to 6.1 min (bands at 320 k-points) on 16 vCPUs, summing to 13 min.", "BoltzTraP2, band interpolation and Boltzmann transport (50 atoms, 7 bands, 415 irreducible k-points): 6 s on 4 vCPUs (AMD EPYC).", "Together these used 3.6 vCPU-hours."]}}